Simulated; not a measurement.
{"property": "formation energy and charge levels of a defect in a 2D semiconductor or insulator", "host": "monolayer h-BN (honeycomb)", "formula": "BN", "defect": "Mn on a site of N", "symbol": "Mn_N", "series": ["Atoms on a site of N, in monolayer h-BN, with what is put in changing", "Monolayers with Mn on the site of an anion, with the host changing"], "method": "Plane-wave PAW DFT in our DFT code, on a free-standing monolayer that repeats only in its plane, with no symmetry and no vibrations. r²SCAN+rVV10 made 74 rough relaxations in a cell of 50 sites at one k-point, from different sites, remade bonds, random moves and net spins, and from the lowest neutral shapes among 120 relaxations in a learned potential. The search had no starts from the learned potential PET-MAD. In 3,051 other cases its starts gave a neutral form over 0.1 eV (4% of a typical gap) below the other first starts' in 1.0%, and such a form of another defect in 2.4%. That test covered only neutral states. r²SCAN+rVV10 relaxed the lowest few at each charge in the main cell of 162 sites at Γ, and HSE06, which has no dispersion here, relaxed the lowest few of those, and each charge's shape at the next. r²SCAN+rVV10 also tried HSE06's lowest. rev-vdW-DF2 relaxed only r²SCAN+rVV10's lowest, or failing that HSE06's. Each of these three functionals has its own lattice, which is held. Forces were brought under 0.025 eV/Å. The charges from −2 to +2 were tried. The screened hybrid is a single point on HSE06's structure. It is r²SCAN with a share of exact exchange that follows the sheet's calculated screening, from 18% at short range to 100% at long range. Spin–orbit coupling is only in the values that name it, which are single points with any moment along the normal. Each listed charge's lowest state in the main cell was tested by our DFT code's search for lower electronic states. A charged cell is corrected to a lone defect by our own form of the dielectric-slab correction (after Komsa and others, Phys. Rev. X 4, 031044), with r²SCAN+rVV10's static polarisabilities and the far atoms' potentials.", "lab_check_and_known_error": "This kind missed its lab check for levels, sites and ionisation energies, and passed it for the type of doping. The levels were measured by tunnelling in Mo and W dichalcogenides on substrates, while these sheets are free, and are themselves uncertain by 0.1 to 0.35 eV. With spin–orbit shifts added, HSE06's one-electron levels missed 21 measured depths by 0.30 eV on average (14% of the gap, against a mark of 10%), mostly by being shallower, and ordered 87% of clearly different pairs rightly. Its charge transition levels missed 12 by 0.29 eV (15%), the screened hybrid's by 0.27 (14%), and both ordered only 55% rightly. HSE06 had the measured type of doping in 24 of 26 cases, and the site, shape or spin in 10 of 14, some of them measured on thicker crystals, and two hosts' ionisation energies missed by 3% on average. Before doubtful measurements were set aside those were 25 of 29, 10 of 15 and, for three hosts, 6%. No formation energy was checked against a measurement. In r²SCAN+rVV10, and mostly in Mo and W dichalcogenides, a cell about twice as large moved formation energies and levels by 0.02 eV on average (under 1% of the mean energy or gap), though a shallow carrier's can move by 0.2. In that functional VASP repeated 49 formation energies to 0.02 eV on average (0.7% of their mean size), and 99 levels to under 0.01 eV (0.3% of the gap). In 59 cases from across this kind, a search with three times the starts found an HSE06 state that was over 0.1 eV lower (4% of a typical gap) at 10 of 195 charges, by up to 0.85 eV, though at none in a Mo or W dichalcogenide.", "definitions": "A defect counts as named while its guests stay near their sites and no other atom leaves its own by most of a bond. Other defects of the same atoms, such as swaps, weren't searched in full. Charge transition levels are thermodynamic, between the lowest shapes and spins found at each charge, and include the weakly screened energy of charging a sheet in vacuum. Of the band gaps, only the screened hybrid's and G₀W₀'s have that energy too, so a level just beyond another method's edge (a negative depth) can be inside a free sheet's gap. The screened hybrid's depths can be a few tenths of an eV too large, as its gap is mostly wider than G₀W₀'s and lacks spin–orbit coupling. A substrate or a dielectric would narrow the gap, and make donors and acceptors shallower. A carrier spreads over the cell if its mean weight on the outer half of the atoms is over 60% of that on all. A charge that is only such a carrier isn't counted, and a method that doesn't hold a charge has no value for its levels. A defect that is positive at mid-gap acts as a donor, and one that is negative as an acceptor, while a neutral one may still be a deep trap. There two charges are given where a level lies within 0.1 eV, and a neutral defect's spread carrier counts as given up. The screening length is 2π times the in-plane polarisability. One-electron levels are Kohn–Sham eigenvalues above that method's valence band, aligned by the far atoms with no charge correction. They're among the ten bands on either side of the last filled one, less those that spread over the cell. Without spin or spin–orbit coupling each holds two electrons. HSE06's solid reservoirs have r²SCAN+rVV10's cells, which are scaled to its own minimum unless they hold layers, chains or molecules. In a limit that is rich in one of the host's elements, the monolayer sets the other's, and no further compound is considered. A method in which the monolayer is unstable against its elements has no such limits. Heights count from the bent sheet, and nearest atoms are in Å from the defect's middle, with z along the normal. Moments are Hirshfeld's. A small v is a vacancy.", "notes": ["The bottom of this sheet's conduction band is a weakly bound state near the vacuum level, so depths from it are less sure.", "The functionals differ over magnetic metals, and HSE06 suits them least, so formation energies from metallic Mn are less sure, though the levels don't rest on that. In HSE06, r²SCAN+rVV10 and rev-vdW-DF2 that metal has 4.0, 2.8 and 0.5 μB, and a cohesion of 2.3, 3.3 and 4.0 eV an atom.", "Mn_N(+1) bends or strains the whole cell, so its energy depends on the cell's size.", "Mn_N(0) has another spin within 0.05 eV in HSE06, so its spin is undecided.", "Mn_N(0) has opposed moments in HSE06, which favours them, so it may be a broken-symmetry stand-in for the true spin state. Its largest moment is 2.9 μB there, and 2.6 in r²SCAN+rVV10.", "Mn_N(-1) has opposed moments in HSE06, which favours them, so it may be a broken-symmetry stand-in for the true spin state. Its largest moment is 3.7 μB there, and 3.5 in r²SCAN+rVV10.", "Mn_N(-1) bends or strains the whole cell, so its energy depends on the cell's size.", "At the charge +2, HSE06 didn't hold a further hole at the defect.", "At the charge -2, HSE06 didn't hold a further electron at the defect."], "host_values": {"lattice_constants_Å": {"HSE06": [2.495], "r²SCAN+rVV10": [2.499], "rev-vdW-DF2": [2.509]}, "bonds_in_HSE06_Å": {"B–N": [1.44]}, "band_gap_eV": {"HSE06": 5.67, "screened hybrid": 7.72, "r²SCAN+rVV10": 5.21, "rev-vdW-DF2": 4.36, "r²SCAN+rVV10 with spin–orbit coupling": 5.21, "G₀W₀ from r²SCAN, on HSE06's structure": 7.34}, "valence_band_from_the_vacuum_eV": {"HSE06": -6.57, "screened hybrid": -7.85, "r²SCAN+rVV10": -6.04, "rev-vdW-DF2": -5.97, "r²SCAN+rVV10 with spin–orbit coupling": -6.04}, "static_screening_length_in_r²SCAN+rVV10_Å": 8.6, "formation_energy_eV_per_formula_unit": {"HSE06": -2.67, "r²SCAN+rVV10": -2.69, "rev-vdW-DF2": -2.55}}, "formation_energy_when_neutral_eV": {"caution": "Some of these results are doubtful; see the notes after them.", "from α-Mn and N₂ gas": {"HSE06": 8.78, "r²SCAN+rVV10": 8.77, "rev-vdW-DF2": 8.6}, "on the two limits": "They are lower bounds, since a guest's own compounds with the host's elements may form first, which can raise them by several eV.", "B-rich, with Mn from α-Mn": {"HSE06": 6.11, "r²SCAN+rVV10": 6.08, "rev-vdW-DF2": 6.05}, "N-rich, with Mn from α-Mn": {"HSE06": 8.78, "r²SCAN+rVV10": 8.77, "rev-vdW-DF2": 8.6}, "notes_on_the_results": {"caution": ["The defect bends or strains the whole cell, so its energies depend on the cell's size, and a substrate would change them."]}}, "charge_with_the_Fermi_level_at_mid_gap": {"HSE06": "0", "screened hybrid": "0", "r²SCAN+rVV10": "0", "rev-vdW-DF2": "0"}, "charges_stable_within_the_gap": {"HSE06": [1, 0, -1], "screened hybrid": [1, 0, -1]}, "charge_transition_levels": [{"transition": "(+1/0)", "from_the_vacuum_eV": {"HSE06": -4.69, "screened hybrid": -4.75, "r²SCAN+rVV10": -4.78, "rev-vdW-DF2": -5.16, "r²SCAN+rVV10 with spin–orbit coupling": -4.78}, "above_the_valence_band_eV": {"HSE06": 1.88, "screened hybrid": 3.1, "r²SCAN+rVV10": 1.26, "rev-vdW-DF2": 0.82, "r²SCAN+rVV10 with spin–orbit coupling": 1.26}, "below_the_conduction_band_eV": {"HSE06": 3.79, "screened hybrid": 4.62, "r²SCAN+rVV10": 3.95, "rev-vdW-DF2": 3.55, "r²SCAN+rVV10 with spin–orbit coupling": 3.95}}, {"transition": "(0/-1)", "from_the_vacuum_eV": {"HSE06": -2.08, "screened hybrid": -2.14, "r²SCAN+rVV10": -2.09, "rev-vdW-DF2": -2.2, "r²SCAN+rVV10 with spin–orbit coupling": -2.09}, "above_the_valence_band_eV": {"HSE06": 4.49, "screened hybrid": 5.7, "r²SCAN+rVV10": 3.95, "rev-vdW-DF2": 3.78, "r²SCAN+rVV10 with spin–orbit coupling": 3.95}, "below_the_conduction_band_eV": {"HSE06": 1.18, "screened hybrid": 2.02, "r²SCAN+rVV10": 1.26, "rev-vdW-DF2": 0.59, "r²SCAN+rVV10 with spin–orbit coupling": 1.26}}], "agreement_of_the_methods": "HSE06, r²SCAN+rVV10 and rev-vdW-DF2 agree on the sign of the formation energy from the elements, and span 0.18 eV, or 2% of the largest. HSE06, screened hybrid, r²SCAN+rVV10 and rev-vdW-DF2 agree on its charge at mid-gap. From the vacuum, the 4 functionals' (+1/0) levels span 0.47 eV, or 8% of HSE06's gap. From the vacuum, the 4 functionals' (0/-1) levels span 0.12 eV, or 2% of HSE06's gap.", "states": [{"charge": 1, "method": "HSE06", "net_spin_μB": 3, "structure": "One Mn lies 1.49 Å along the normal from a site of N, with 3 B at 2.05 Å. The sheet bends by 0.6 Å across the cell.", "largest_moments_μB": ["Mn 3.30", "B -0.08", "B -0.08", "B -0.08"], "Bader_charges_e": ["Mn +0.48"], "one_electron_levels_in_the_gap_eV": {"HSE06": ["2.56: up, empty, 60% on Mn, 29% on B, 11% on N", "3.80 (×2): up, empty, 43% on Mn, 39% on B, 18% on N", "4.80: up, empty, 61% on B, 21% on Mn, 18% on N", "2.60: down, empty, 41% on B, 40% on Mn, 18% on N", "4.28 (×2): down, empty, 68% on Mn, 22% on B, 10% on N", "4.33: down, empty, 78% on Mn, 16% on B, 6% on N", "4.73 (×2): down, empty, 56% on Mn, 28% on B, 16% on N", "5.38: down, empty, 45% on B, 31% on Mn, 24% on N"], "r²SCAN+rVV10 with spin–orbit coupling": ["1.75: empty", "1.92: empty", "2.80: empty", "2.84: empty", "3.04: empty", "3.08: empty", "3.45: empty", "3.87 (×2): empty", "4.17: empty", "4.50: empty", "5.04 (×2): empty", "5.10 (×2): empty"]}, "charge_correction_eV": 0.96, "nearest_atoms": ["Mn 0.00 0.00 -2.04", "B 0.00 -1.55 -0.71", "B -1.35 0.78 -0.71", "B 1.35 0.78 -0.71", "N -1.26 2.18 -0.49", "N 1.26 -2.18 -0.49", "N 2.52 0.00 -0.49", "N 1.26 2.18 -0.49", "N -2.52 0.00 -0.49", "N -1.26 -2.18 -0.49", "B 2.51 -1.45 -0.44", "B 0.00 2.90 -0.44", "B -2.51 -1.45 -0.44"], "next_states_found": [{"higher_by_eV": {"HSE06": 0.29}, "net_spin_μB": 5, "structure": "One Mn lies 1.94 Å along the normal from a site of N, with 3 B at 2.15 and 2.48 (×2) Å. The sheet bends by 0.5 Å across the cell."}]}, {"charge": 0, "method": "HSE06", "net_spin_μB": 2, "structure": "One Mn lies 1.53 Å along the normal from a site of N, with 3 B at 2.01 Å. The sheet bends by 0.6 Å across the cell.", "largest_moments_μB": ["Mn 2.85", "B -0.18", "B -0.18", "B -0.18"], "Bader_charges_e": ["Mn +0.24"], "one_electron_levels_in_the_gap_eV": {"HSE06": ["0.08: up, filled, 58% on N, 25% on Mn, 17% on B", "3.78: up, empty, 60% on Mn, 30% on B, 9% on N", "4.98 (×2): up, empty, 42% on Mn, 39% on B, 18% on N", "1.00 (×2): down, filled, 41% on Mn, 38% on B, 21% on N", "2.49: down, filled, 42% on Mn, 41% on B, 18% on N", "4.91: down, empty, 75% on Mn, 18% on B, 7% on N", "5.11 (×2): down, empty, 57% on Mn, 29% on B, 14% on N", "5.62 (×2): down, empty, 50% on Mn, 32% on B, 18% on N"], "r²SCAN+rVV10 with spin–orbit coupling": ["0.14: filled", "0.20: filled", "0.46: filled", "0.87 (×2): filled", "2.10: filled", "3.13: empty", "3.87 (×2): empty", "4.04: empty", "4.22 (×2): empty", "4.58 (×2): empty", "5.10: empty"]}, "nearest_atoms": ["Mn 0.00 0.00 -2.09", "B 0.00 -1.51 -0.76", "B -1.31 0.75 -0.76", "B 1.31 0.75 -0.76", "N 1.25 2.17 -0.45", "N -1.25 2.17 -0.45", "N 1.25 -2.17 -0.46", "N 2.51 0.00 -0.45", "N -2.51 0.00 -0.46", "N -1.25 -2.17 -0.46", "B 2.50 -1.44 -0.39", "B 0.00 2.89 -0.39", "B -2.50 -1.44 -0.39"], "next_states_found": [{"higher_by_eV": {"HSE06": 0.04}, "net_spin_μB": 4, "structure": "One Mn lies 1.62 Å along the normal from a site of N, with 3 B at 2.07 Å. The sheet bends by 0.5 Å across the cell."}]}, {"charge": -1, "method": "HSE06", "net_spin_μB": 3, "structure": "One Mn lies 1.66 Å along the normal from a site of N, with 3 B at 2.04 Å. The sheet bends by 0.6 Å across the cell.", "largest_moments_μB": ["Mn 3.73", "B -0.16", "B -0.16", "B -0.16"], "Bader_charges_e": ["Mn +0.01"], "one_electron_levels_in_the_gap_eV": {"HSE06": ["0.31 (×2): up, filled, 84% on Mn, 9% on N, 7% on B", "0.43: up, filled, 86% on N, 14% on B", "0.68 (×2): up, filled, 60% on Mn, 26% on N, 14% on B", "1.03: up, filled, 64% on Mn, 20% on B, 15% on N", "3.85: up, filled, 63% on Mn, 28% on B, 9% on N", "0.42: down, filled, 86% on N, 14% on B", "2.40 (×2): down, filled, 44% on B, 36% on Mn, 19% on N", "3.72: down, filled, 51% on B, 32% on Mn, 16% on N"], "r²SCAN+rVV10 with spin–orbit coupling": ["0.42 (×2): filled", "1.08: filled", "1.11: filled", "1.26: filled", "1.34: filled", "1.60: filled", "2.19 (×2): filled", "3.36: filled", "3.55: filled", "5.14 (×2): empty"]}, "charge_correction_eV": 0.97, "nearest_atoms": ["Mn 0.00 0.00 -2.19", "B -1.25 0.72 -0.74", "B 1.25 0.72 -0.74", "B 0.00 -1.44 -0.74", "N -1.24 2.16 -0.40", "N 1.24 2.16 -0.39", "N 1.25 -2.16 -0.41", "N 2.49 -0.01 -0.40", "N -2.49 -0.01 -0.40", "N -1.25 -2.16 -0.40", "B 0.00 2.87 -0.32", "B 2.49 -1.44 -0.34", "B -2.49 -1.44 -0.33"]}], "lowest_neutral_shapes_of_the_search": [{"method": "r²SCAN+rVV10, roughly, in the small cell", "above_the_lowest_eV": 0.0, "net_spin_μB": 2, "structure": "One Mn lies 1.48 Å along the normal from a site of N, with 3 B at 1.98 Å. The sheet bends by 0.4 Å across the cell."}, {"method": "r²SCAN+rVV10, roughly, in the small cell", "above_the_lowest_eV": 1.32, "net_spin_μB": 6, "structure": "One Mn lies 1.93 Å along the normal and 0.06 Å sideways from a site of N, with 3 B at 2.15 and 2.39 (×2) Å. The sheet bends by 0.5 Å across the cell."}], "run_times": ["r²SCAN+rVV10 single point in our DFT code (50 atoms): 9 s on 4 vCPUs (AMD EPYC).", "r²SCAN+rVV10 rough relaxations of the search, up to eight in turn, in our DFT code, 17 runs (50 atoms): 72 to 4,921 s each on 4 vCPUs (AMD EPYC 9755).", "relaxations with a learned potential, and not DFT (50 atoms): 3 s on one shared H100.", "r²SCAN+rVV10 single point in our DFT code, 5 runs (162 atoms): 28 to 139 s each on 16 vCPUs (AMD EPYC, AMD EPYC 9755).", "r²SCAN+rVV10 relaxation in our DFT code, 9 runs (162 atoms): 178 to 1,503 s each on 16 vCPUs (AMD EPYC 9755, Intel Xeon 6975P-C).", "HSE06 single point in our DFT code (162 atoms): 16 s on one H200.", "HSE06 relaxation in our DFT code, 7 runs (162 atoms): 18 to 128 s each on one H100.", "HSE06 search for a lower electronic state in our DFT code, 3 runs (162 atoms): 38 to 63 s each on one H100.", "r²SCAN+rVV10 search for a lower electronic state in our DFT code, 3 runs (162 atoms): 316 to 334 s each on 16 vCPUs (AMD EPYC 9755).", "screened hybrid single point in our DFT code (162 atoms): 33 s on one H200.", "screened hybrid single point with a search for a lower electronic state in our DFT code, 3 runs (162 atoms): 90 to 130 s each on one H100.", "rev-vdW-DF2 single point in our DFT code (162 atoms): 27 s on 16 vCPUs (AMD EPYC).", "rev-vdW-DF2 relaxation with a search for a lower electronic state in our DFT code, 3 runs (162 atoms): 316 to 647 s each on 16 vCPUs (AMD EPYC 9755).", "r²SCAN+rVV10 spin–orbit single point in our DFT code (162 atoms): 14 s on one H200.", "r²SCAN+rVV10 spin–orbit single point with a search for a lower electronic state in our DFT code, 3 runs (162 atoms): 25 to 30 s each on one H100."]}